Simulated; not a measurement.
{"formula": "Mg14CdZnO16", "space_group": "P4/mmm", "property": "vacancy", "of": {"defect": "Mg vacancy", "site": ["Mg", "4l", 0.2554, 0, 0], "charge": 0}, "method": {"name": "r²SCAN supercell, relaxed in a fixed cell", "program": "dft", "known_error": "In 25 pure metals the vacancy's energy was 0.3 eV from the measured one on average and up to 1.1 eV off, and five vacancies other than O's in compounds with a gap were 0.2 to 1.1 eV too low; no alloy or metallic compound was checked, and of magnetic compounds only two oxides, whose O vacancies were 0.3 and 0.9 eV too high."}, "notes": ["It is in a supercell of 128 atoms that repeats every 12.0 Å.", "In the compound the chemical potential of Mg is at most its element's, and wherever it is lower, the vacancy costs less by as much.", "Only the neutral defect was calculated, though in a crystal with a gap a charged one may cost less.", "An element's sites are numbered in the order in which the structure lists them.", "The remaining notes are on the crystal's structure and ground state.", "The gap in r²SCAN is typically 20 to 30% too narrow, by our tests."], "caution": "Some of these results are doubtful; see the notes after them.", "structure": {"cell": {"a": 8.503, "c": 4.259}, "sites": [["Mg", "2e", 0, 0.5, 0.5], ["Mg", "4k", 0.2526, 0.2526, 0.5], ["Mg", "4l", 0.2554, 0, 0], ["Mg", "4n", 0.2507, 0.5, 0], ["Cd", "1b", 0, 0, 0.5], ["Zn", "1d", 0.5, 0.5, 0.5], ["O", "1a", 0, 0, 0], ["O", "1c", 0.5, 0.5, 0], ["O", "2f", 0, 0.5, 0], ["O", "4j", 0.2499, 0.2499, 0], ["O", "4m", 0.265, 0, 0.5], ["O", "4o", 0.2495, 0.5, 0.5]], "relaxed_in": "r²SCAN", "starting_structure": "a calculated one from the Materials Project"}, "values": {"formation_energy_with_its_atom_put_in_its_element_eV": 6.65, "the_same_with_no_atom_moved_eV": 8.96, "element_as": "hcp Mg (space group P6_3/mmc)", "change_of_net_moment_muB": null}, "ground_state": {"method": "r²SCAN", "program": "dft", "energy_above_hull_meV_per_atom": 37, "magnetic_order": "none"}, "notes_on_the_results": {"notes": ["Of the sites that DFT relaxed, the cheapest is Mg3.", "Relaxing moves the nearest atoms: 6 O by 0.15 Å outwards on average.", "It has no moment. A state with 1.5 μB lies 0.04 eV lower in this cell. It was set aside, since it lies higher once each has its estimated correction for band filling. That estimate is rough for such a vacancy, so its moment is unsure. The crystal's gap in r²SCAN is 3.64 eV, and the vacancy leaves 2.0 holes in the valence band or near it. Electrons or holes crowd the band of so small a cell, and an estimate of that, 1.04 eV, has been taken off the energy. Even so, the vacancy's energy can lie 0.5 eV from a lone one's.", "Many real oxides, nitrides and halides trap a hole on one or two anions beside a cation's vacancy, and a functional without exact exchange tends to spread it. So such a vacancy's empty levels may lie much deeper in the gap, and nothing here shows that it is a shallow acceptor.", "A learned potential (PET-OMat) gave DFT its first guesses, and found no other low minimum by pushing the atoms around this vacancy. 12 further starting structures for DFT, on three of the sites, had a new bond between two of the vacancy's anions. Those gave no clearly lower form. Also relaxed: Mg2, 0.11 eV higher (its largest move is O's 0.18 Å); Mg4 from its first guess, 0.11 eV higher (its largest move is O's 0.16 Å); Mg1, 0.70 eV higher (its largest move is O's 0.15 Å); Mg3 from a starting structure with bonded anions, 2.86 eV higher; Mg3 from a starting structure with bonded anions, 3.64 eV higher; Mg4 from a starting structure with bonded anions, 3.70 eV higher."]}, "run_times": {"this_property": ["The learned potential PET-OMat, relaxations of a supercell with a vacancy (127 atoms, 4 defect positions): 1.8 min on 16 vCPUs (AMD EPYC).", "r²SCAN relaxation in a fixed cell, 30 runs (2×2×2 k-mesh): from 30 s (128 atoms, 4 steps) to 2.3 min (127 atoms, 10 steps) on 16 vCPUs (AMD EPYC), summing to 37 min.", "r²SCAN single point, 39 runs (127 atoms): from 20 s (2×2×2 k-mesh) to 2.0 min (2×2×2 k-mesh, spin-polarised) on 16 vCPUs (AMD EPYC), summing to 40 min.", "r²SCAN single point, 2 runs (32 atoms): 13 s (32 k-points) and 17 s (64 k-points) on 4 vCPUs (AMD EPYC).", "Together these used 21 vCPU-hours.", "Its runs, timed or not, include those on the perfect crystal, but not any shared ones behind its element's energy."]}}